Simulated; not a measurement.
{"formula": "C32H30N2O8", "space_group": "P1", "property": "band gap", "method": {"name": "HSE06, without phonons or spin–orbit coupling, but for the values that name the coupling", "program": "dft", "known_error": ""}, "notes": ["Coordinates of k are in the reciprocal axes of the conventional cell."], "values": {"band_gap_eV": 2.98, "gap_type": "direct", "valence_top_at": "zone-boundary point k = (0.5, −0.5, 0)", "conduction_bottom_at": "zone-boundary point k = (0.5, −0.5, 0)", "least_direct_gap_eV": 2.98, "band_gap_with_spin_orbit_eV": 2.98}, "structure": {"cell": {"a": 7.213, "b": 8.083, "c": 13, "alpha": 99.04, "beta": 100.08, "gamma": 110.02}, "sites": [["C", "1a", 0, 0, 0], ["C", "1a", -0.0042, 0.2483, 0.3503], ["C", "1a", 0.0058, 0.9895, 0.4124], ["C", "1a", 0.0628, 0.24, 0.7886], ["C", "1a", 0.0703, 0.3563, 0.4537], ["C", "1a", 0.0795, 0.0956, 0.5174], ["C", "1a", 0.1148, 0.28, 0.5393], ["C", "1a", 0.1522, 0.6042, 0.969], ["C", "1a", 0.2019, 0.403, 0.6529], ["C", "1a", 0.2106, 0.5504, 0.0617], ["C", "1a", 0.2302, 0.3029, 0.7388], ["C", "1a", 0.2933, 0.6735, 0.9109], ["C", "1a", 0.3874, 0.7198, 0.6348], ["C", "1a", 0.4012, 0.5553, 0.66], ["C", "1a", 0.4105, 0.2818, 0.7668], ["C", "1a", 0.4108, 0.5646, 0.0968], ["C", "1a", 0.4384, 0.0491, 0.2067], ["C", "1a", 0.4487, 0.9454, 0.28], ["C", "1a", 0.4625, 0.1687, 0.8386], ["C", "1a", 0.4713, 0.2321, 0.2429], ["C", "1a", 0.4723, 0.5065, 0.1968], ["C", "1a", 0.4929, 0.6872, 0.9453], ["C", "1a", 0.495, 0.0195, 0.3905], ["C", "1a", 0.5067, 0.9008, 0.4638], ["C", "1a", 0.5164, 0.3094, 0.3531], ["C", "1a", 0.5287, 0.2023, 0.4256], ["C", "1a", 0.5515, 0.633, 0.0379], ["C", "1a", 0.5566, 0.9834, 0.5835], ["C", "1a", 0.5778, 0.5278, 0.6877], ["C", "1a", 0.7867, 0.6425, 0.6822], ["C", "1a", 0.9291, 0.0905, 0.9175], ["C", "1a", 0.9637, 0.0652, 0.3271], ["H", "1a", 0.0304, 0.8848, 0.9621], ["H", "1a", -0.0046, 0.59, 0.9416], ["H", "1a", 0.0936, 0.4982, 0.467], ["H", "1a", 0.1106, 0.0323, 0.5826], ["H", "1a", 0.0927, 0.464, 0.6672], ["H", "1a", 0.1389, 0.0961, 0.0572], ["H", "1a", 0.1007, 0.4978, 0.1075], ["H", "1a", 0.2475, 0.7145, 0.8381], ["H", "1a", 0.3428, 0.0344, 0.8193], ["H", "1a", 0.4058, 0.9927, 0.1212], ["H", "1a", 0.3729, 0.5142, 0.2504], ["H", "1a", 0.4208, 0.8038, 0.2534], ["H", "1a", 0.4412, 0.0349, 0.6012], ["H", "1a", 0.4788, 0.2303, 0.9226], ["H", "1a", 0.5413, 0.4502, 0.3824], ["H", "1a", 0.5644, 0.2641, 0.5106], ["H", "1a", 0.6021, 0.7387, 0.8991], ["H", "1a", 0.6052, 0.1573, 0.8302], ["H", "1a", 0.6297, 0.5906, 0.2408], ["H", "1a", 0.7, 0.3546, 0.7452], ["H", "1a", 0.7073, 0.6436, 0.0652], ["H", "1a", 0.705, 0.0946, 0.6094], ["H", "1a", 0.7845, 0.6824, 0.606], ["H", "1a", 0.7905, -0.0004, 0.8571], ["H", "1a", 0.8523, 0.7676, 0.7453], ["H", "1a", 0.8871, 0.5686, 0.6922], ["H", "1a", 0.8844, 0.9536, 0.0441], ["H", "1a", 0.9026, 0.2085, 0.9545], ["H", "1a", 0.9065, 0.9865, 0.2449], ["H", "1a", 0.9831, 0.8473, 0.3977], ["O", "1a", 0.0906, 0.1493, 0.8634], ["O", "1a", 0.2277, 0.7429, 0.6117], ["O", "1a", 0.4554, 0.3221, 0.165], ["O", "1a", 0.4791, 0.7415, 0.4326], ["O", "1a", 0.5697, 0.8528, 0.6425], ["O", "1a", 0.8946, 0.2383, 0.1699], ["O", "1a", 0.9059, 0.2696, 0.7655], ["O", "1a", 0.9682, 0.491, 0.2838], ["N", "1a", 0.5693, 0.3779, 0.7275], ["N", "1a", 0.9494, 0.3317, 0.2621]], "relaxed_in": "r²SCAN+rVV10", "starting_structure": "a measured one from the Crystallography Open Database"}, "ground_state": {"method": "r²SCAN+rVV10", "program": "dft", "energy_above_hull_meV_per_atom": 245, "band_gap_eV": 2.08, "magnetic_order": "none"}, "notes_on_the_results": {"notes": ["The conduction bands are as low at the zone-boundary point k = (−0.5, 0.5, 0.5), to within 0.01 eV.", "Spin–orbit coupling doesn't change the gap in r²SCAN on this structure, and so is taken not to change HSE06's.", "The remaining notes are on the crystal's structure and ground state.", "Its volume ends 6% smaller than in the measured structure from which it began. The calculation leaves out thermal and zero-point expansion."]}, "run_times": {"this_property": ["HSE06 single point with band energies (72 atoms, 18 k-points, bands at 6 k-points): 1.7 min on 32 vCPUs (Intel Xeon).", "r²SCAN single point, 2 runs (72 atoms): 22 s (18 k-points) and 72 s (75 k-points) on 16 vCPUs (Intel Xeon).", "r²SCAN single point with band energies, 2 runs (72 atoms, 18 k-points): 41 s (bands at 39 k-points) and 1.8 min (bands at 96 k-points) on 16 vCPUs (Intel Xeon).", "r²SCAN+SOC single point with band energies (72 atoms, 18 k-points, with a search for the band edges over many further k-points): 4.1 min on 16 vCPUs (Intel Xeon).", "Together these used 3.1 vCPU-hours.", "Of these, the runs added for a study of the band edges with spin–orbit coupling (methods run: r²SCAN, r²SCAN+SOC) used 2.2 vCPU-hours.", "A calculation may also rest on runs that weren't added for it."]}}